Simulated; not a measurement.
{"material": "amorphous Sb₂₇Ge₇Te₆₆", "nominal_atomic_percent": {"Ge": 7.0, "Sb": 27.0, "Te": 66.0}, "how_its_cells_were_made": "A learned potential (a NEP) cooled 6 melts of about 100 atoms (starting temperature 1200 K) at 0.7 to 2.1 K/ps, under 0.3 GPa, and another, PET-MAD, annealed them. VASP, in r²SCAN+rVV10 without spin, then relaxed each glass's atoms and volume at 0 K. The melts were cooled under a load, which was chosen to bring six trial glasses near their measured densities. So fast a quench leaves more disorder than a real glass has, and the composition may really crystallise or unmix.", "cell": "Number 5 of 6. One cell's values scatter about the glass's.", "atoms_in_the_cell": {"Ge": 7, "Sb": 26, "Te": 64}, "structure": {"method": "A learned potential's quench, last relaxed in r²SCAN+rVV10 by our DFT code.", "cubic_cell_side_angstrom": 15.016, "positions_angstrom": {"Ge": [[12.28, 12.79, 5.38], [14.2, 0.2, 14.0], [14.33, 4.21, 12.16], [11.2, 12.27, 10.26], [7.38, 6.08, 12.07], [15.01, 3.65, 3.59], [7.42, 2.39, 14.1]], "Sb": [[1.52, 6.99, 4.97], [1.21, 11.69, 9.04], [9.98, 10.02, 2.88], [9.23, 9.19, 13.07], [4.7, 8.77, 6.49], [10.35, 3.03, 2.39], [6.51, 5.55, 9.06], [2.18, 12.13, 13.66], [4.86, 13.89, 0.91], [0.98, 13.53, 2.45], [4.37, 8.84, 10.62], [10.91, 2.92, 12.62], [8.21, 14.53, 10.86], [12.29, 6.45, 4.07], [2.71, 2.33, 5.71], [0.77, 7.64, 13.47], [3.84, 9.99, 2.05], [10.02, 2.92, 8.55], [7.03, 2.43, 6.38], [14.98, 1.73, 8.66], [3.91, 6.15, 3.58], [3.85, 1.17, 12.25], [6.97, 7.25, 1.56], [7.46, 13.69, 4.49], [12.87, 10.76, 0.18], [2.2, 5.6, 9.06]], "Te": [[0.83, 4.64, 14.38], [1.66, 0.15, 0.26], [12.43, 1.03, 2.87], [4.78, 2.05, 9.7], [14.38, 12.78, 12.65], [6.38, 0.04, 13.11], [8.45, 5.01, 14.31], [13.09, 6.8, 6.79], [11.99, 9.94, 11.1], [9.14, 0.88, 5.16], [5.27, 0.77, 4.87], [6.44, 8.35, 13.27], [3.69, 13.0, 3.37], [0.42, 3.83, 6.81], [8.57, 5.82, 3.53], [10.22, 12.76, 3.61], [6.77, 3.7, 3.85], [4.46, 3.56, 13.71], [10.84, 13.69, 12.44], [4.05, 11.89, 9.49], [12.84, 9.97, 2.92], [1.43, 3.03, 10.78], [2.22, 9.68, 4.62], [9.0, 5.41, 7.58], [2.53, 8.56, 8.34], [10.09, 6.5, 11.62], [0.64, 0.88, 4.35], [11.89, 3.72, 4.87], [13.08, 13.17, 8.71], [1.07, 13.25, 6.63], [12.05, 4.74, 0.86], [7.52, 11.64, 11.19], [2.49, 0.24, 7.99], [9.68, 9.0, 5.62], [1.13, 13.99, 10.77], [6.71, 8.35, 8.71], [13.06, 8.12, 14.12], [6.56, 9.5, 3.25], [12.49, 3.83, 9.46], [9.97, 11.31, 14.97], [14.21, 2.92, 0.96], [12.82, 13.98, 1.0], [8.93, 12.22, 8.85], [9.69, 7.51, 0.45], [14.85, 6.53, 2.78], [1.04, 10.8, 0.85], [10.61, 8.12, 9.46], [13.95, 9.36, 6.55], [11.43, 10.64, 6.97], [12.03, 0.88, 11.01], [7.57, 13.87, 1.69], [5.03, 11.39, 14.52], [6.33, 15.0, 8.7], [8.52, 2.87, 11.01], [11.17, 14.61, 7.07], [5.12, 11.56, 6.97], [9.82, 1.25, 14.69], [4.45, 5.06, 7.06], [2.73, 3.64, 2.99], [3.41, 7.29, 1.02], [3.92, 6.02, 11.29], [5.58, 2.48, 0.98], [1.69, 9.92, 11.86], [14.77, 6.66, 11.0]]}}, "density": {"method": "The volume that VASP's r²SCAN+rVV10 gave after the learned potential's quench.", "known_error": "It was about 4% under the measured density in 32 chalcogenide glasses and films.", "g_per_cm3": 5.81}, "thermal_conductivity": {"method": "Calculated by the harmonic theory of Allen and Feldman, in r²SCAN+rVV10 without spin, by our plane-wave PAW DFT code. That relaxed the cell's atoms again at its volume, to 0.003 eV/Å, and found its force constants by perturbation theory, at 300 eV and Γ. They were interpolated to 4×4×4 wavevectors, with the long-ranged forces of the Born charges. A mode's diffusivity sums its couplings to the others by the heat flux, and we gave that sum's delta function a Gaussian's standard deviation of 0.27 meV, which is four spacings of the lower half of the modes. The modes have Bose–Einstein statistics, and the structure is frozen at every temperature. Anharmonicity, the long free paths of sound waves, any electrons' heat and a film's interfaces are left out.", "known_error": "It usually reads low, and it failed its check on changes. For about 35 chalcogenide glasses and films at room temperature, it gave a median of about 0.75 of the measured value, and 0.6 to 1.15 for eight in ten. Most bulk selenides read about 0.7, as did Ge₂Sb₂Te₅, the best-measured film, while one laboratory's films and two Te-rich glasses mostly read high. It followed the changes among bulk Ge–Ga–Se glasses, but among like tellurides it did worse than assuming none. Other temperatures are unchecked, and many such glasses soften or crystallise below 600 K.", "at_300_k_w_per_m_k": 0.157, "along_x_y_and_z_at_300_k_w_per_m_k": [0.148, 0.167, 0.156], "by_temperature_w_per_m_k": {"100 K": 0.146, "150 K": 0.153, "200 K": 0.155, "250 K": 0.156, "300 K": 0.157, "400 K": 0.157, "500 K": 0.158, "600 K": 0.158}}, "dielectric_response": {"method": "Perturbation theory in r²SCAN+rVV10 by our DFT code, on one shifted k-point, with the ions' part from the harmonic modes at Γ. One soft mode can dominate that part in a cell.", "known_error": "These weren't checked against measurements, and defect levels in a quenched cell's gap can inflate them. In 99 chalcogenide cells the electronic constant was a median 6% above that of a method in VASP, and the static one 9%. In this cell, the program warned that the k-points may be too few for this response.", "electronic_dielectric_constant": 19.5, "static_dielectric_constant": 52.3, "mean_born_charges_e": {"Ge": 1.97, "Sb": 3.65, "Te": -1.7}}, "notes_on_the_results": {"remarks": ["4 of the 6 melts showed Bragg peaks at first, and ended amorphous only when cooled again, faster."]}, "run_times": ["r²SCAN+rVV10 relaxation, perturbation theory with a field and Allen–Feldman sums in our DFT code (97 atoms): 3,504 s on 16 vCPUs (AMD EPYC)."]}